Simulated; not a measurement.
{"subject": "Segregation of C as an interstitial to the coincidence interface of B20 CoSi(001) with TiN(001)", "series": ["Guests as interstitials at the coincidence interface of B20 CoSi(001) with TiN(001), in which the guest changes", "C as an interstitial at the interfaces of CoSi (B20), in which the other material or the faces that meet changes"], "method": "Plane-wave PAW r²SCAN, at a cutoff of 510 eV, with no spin–orbit coupling, zero-point energy or entropy. The periodic cell has 168 sites and one guest for every 0.77 nm² of the interface, 8.8 Å from its images. Its size is fixed, and its second interface, whose atoms are held, is 13.8 Å away across the CoSi. The learned potential PET-MAD proposed forms at the interface from 78 starts. r²SCAN relaxed 7 of those forms, mostly the likeliest to be lowest. The perfect crystal, in a cell of 128 sites, was searched likewise. Throughout, the perfect crystal included, the guest is an added atom. It may prefer another sort of site, which isn't compared here. A guest beside a vacancy wasn't tried, and a large one may lie lower there. Nor was it tried on the sites of the TiN or inside that, where it may lie lower. Relaxations ran to 0.015 eV/Å, looser than the program's default, on 5 k-points with a Gaussian smearing of 0.25 eV. Each energy is a single point on 33 k-points, at a smearing of 0.15 eV, with a search for lower electronic states, extrapolated to no smearing. In those the program solves a few k-points and interpolates to the rest, which isn't its default, and the search's trials take a coarser mesh. The other cells' meshes are about as dense. The other methods are such single points on r²SCAN's lowest structures, scaled to their own volume of CoSi: PBEsol (480 eV, lengths × 1.0007) and RPBE (480 eV, lengths × 1.0174). Neighbours are an element's atoms up to 1.25 times as far as its nearest. A segregation energy is a form's energy less that of the guest's lowest form in the perfect crystal, so a negative one means that the interface binds it. Whether the guest would dissolve or precipitate isn't tested.", "known_errors": "In our tests on 6 cases at interfaces, twice the area moved the lowest segregation energy by 0.04 eV on average (8% of the mean size, and at most 0.11 eV), and the change in the work of separation by 0.07 eV on average (8% of the mean size, and at most 0.18 eV). Harder searches on other potentials found a form over 0.05 eV lower, in the bulk or at the interface, in none of 20 random cases, and on the faces in 4 of 20. None of those tests had a compound wire or SiO2. An added guest in a conducting compound has many forms. ", "lab_check": "Too few measurements could be compared to pass or fail our segregation energies at interfaces. Against the only one, a loosely measured enthalpy at Al's interface with Al₂O₃, r²SCAN bound the guest too weakly, by 57% of the measured size.", "clean_interface": {"method": "r²SCAN", "surface_cells_of_wire_and_partner": [4, 9], "angle_between_their_shortest_lattice_vectors_deg": 0.0, "wire_strain_percent": 0, "partner_principal_strains_percent": [-2.4, -2.4], "wire_thickness_A": 13.8, "partner_thickness_A": 9.1, "wire_atoms_in_a_full_layer": 16, "wire_atoms_added_at_the_interface": 0, "wires_outer_layers": [{"atoms": 16, "spacing_from_the_partners_first_layer_A": 2.68}], "pairs_across_the_interface": {"Co-N": {"shortest_A": 2.12, "within_2.36_A": {"pairs_per_nm2": 2.6, "mean_A": 2.17}}, "Co-Ti": {"shortest_A": 2.52, "within_3.43_A": {"pairs_per_nm2": 20.8, "mean_A": 2.92}}, "Si-N": {"shortest_A": 2.31}, "Si-Ti": {"shortest_A": 2.54, "within_3.25_A": {"pairs_per_nm2": 14.3, "mean_A": 2.78}}}, "work_of_separation_J_m2": 1.19, "work_of_parting_one_layer_within_the_wire_J_m2": 2.92, "doubts": ["Some of these results are doubtful; see the notes after them."], "found_by": "learned potentials' searches over translations and the number of the wire's formula units, with the lowest forms relaxed in r²SCAN. The orientation and termination were chosen, and the interface was kept sharp.", "notes_on_the_results": {"doubts": ["It has an electronic state 0.11 eV a cell below the one in which it was relaxed."]}}, "doubts": ["Some of these results are doubtful; see the notes after them."], "in_the_perfect_crystal": [{"form": "interstitial", "r²SCAN": {"nearest_site_of_the_clean_cell_A": 1.27, "guest_to_neighbours_A": {"Si": [1.73, 1.77], "Co": [1.81, 1.95, 2.01]}, "guest_Voronoi_volume_A3": 7.6, "largest_move_of_the_host_A": 0.48, "guest_Bader_charge_e": -2.06, "guest_Hirshfeld_moment_muB": 0.0}, "PBEsol": {"guest_Hirshfeld_moment_muB": 0.0}, "RPBE": {"guest_Hirshfeld_moment_muB": 0.0}}, {"form": "interstitial", "r²SCAN": {"nearest_site_of_the_clean_cell_A": 1.78, "guest_to_neighbours_A": {"Co": [1.85, 1.85, 1.85], "Si": [1.91, 1.92, 1.92]}, "guest_Voronoi_volume_A3": 6.7, "largest_move_of_the_host_A": 0.17, "guest_Bader_charge_e": -2.16, "guest_Hirshfeld_moment_muB": 0.0, "above_the_lowest_eV": 0.07}}], "at_the_interface": [{"form": "interstitial, on the plane", "such_places_per_nm2": 1.3, "r²SCAN": {"nearest_site_of_the_clean_cell_A": 1.28, "guest_to_neighbours_A": {"N": [1.38]}, "guest_Voronoi_volume_A3": 7.9, "largest_move_of_the_host_A": 0.24, "guest_Bader_charge_e": -0.99, "guest_Hirshfeld_moment_muB": 0.0, "segregation_energy_eV": -3.05}, "PBEsol": {"guest_Hirshfeld_moment_muB": 0.0}, "RPBE": {"guest_Hirshfeld_moment_muB": 0.0}}, {"form": "interstitial, 0.7 Å from the plane", "such_places_per_nm2": 1.3, "r²SCAN": {"nearest_site_of_the_clean_cell_A": 1.49, "guest_to_neighbours_A": {"Si": [1.83, 1.84], "Ti": [2.06, 2.51], "Co": [2.11, 2.13], "N": [2.52, 2.73]}, "guest_Voronoi_volume_A3": 8.8, "largest_move_of_the_host_A": 0.4, "guest_Bader_charge_e": -2.21, "guest_Hirshfeld_moment_muB": 0.01, "segregation_energy_eV": -2.98}}, {"form": "interstitial, on the plane", "such_places_per_nm2": 1.3, "r²SCAN": {"nearest_site_of_the_clean_cell_A": 1.25, "guest_to_neighbours_A": {"N": [1.38], "Co": [1.89]}, "guest_Voronoi_volume_A3": 7.9, "largest_move_of_the_host_A": 0.17, "guest_Bader_charge_e": -0.95, "guest_Hirshfeld_moment_muB": 0.0, "segregation_energy_eV": -2.79}}, {"form": "interstitial, 0.7 Å from the plane", "such_places_per_nm2": 1.3, "r²SCAN": {"nearest_site_of_the_clean_cell_A": 1.62, "guest_to_neighbours_A": {"Si": [1.89, 1.91], "Co": [2.02, 2.34], "Ti": [2.12, 2.19], "N": [2.49, 2.65]}, "guest_Voronoi_volume_A3": 8.8, "largest_move_of_the_host_A": 0.28, "guest_Bader_charge_e": -2.03, "guest_Hirshfeld_moment_muB": 0.0, "segregation_energy_eV": -2.74}}, {"form": "interstitial, on the plane", "such_places_per_nm2": 1.3, "r²SCAN": {"nearest_site_of_the_clean_cell_A": 1.17, "guest_to_neighbours_A": {"N": [1.37], "Co": [1.79]}, "guest_Voronoi_volume_A3": 8.5, "largest_move_of_the_host_A": 0.53, "guest_Bader_charge_e": -0.68, "guest_Hirshfeld_moment_muB": 0.01, "segregation_energy_eV": -2.59}}, {"form": "interstitial, on the plane", "such_places_per_nm2": 1.3, "r²SCAN": {"nearest_site_of_the_clean_cell_A": 1.5, "guest_to_neighbours_A": {"N": [1.41], "Si": [1.87]}, "guest_Voronoi_volume_A3": 7.5, "largest_move_of_the_host_A": 0.44, "guest_Bader_charge_e": -1.01, "guest_Hirshfeld_moment_muB": 0.0, "segregation_energy_eV": -2.41}}], "lowest_form": {"segregation_energy_eV": {"r²SCAN": -3.05, "PBEsol": -3.1, "RPBE": -2.75}, "agreement": "The methods agree on the sign. In r²SCAN, PBEsol and RPBE the interface binds the guest. They span 0.35 eV, or 11% of the largest."}, "cohesion": {"method": "The cell is parted between its two materials by 13 Å of vacuum, with a dipole correction, and relaxed. The change in the work of separation is the guest's energy on the faces less that in its lowest form at the interface (Rice and Wang's measure), so a positive one strengthens it and a negative one embrittles it. This is ideal brittle parting, with no plasticity, and it matters only as far as the guest gathers there. r²SCAN relaxed 4 of the potential's forms on the faces. The two materials stay joined at the cell's second interface.", "lab_check": "This sort missed its lab check, of the sign of a guest's effect on adhesion. With the guest in the lowest form that counted on either face, r²SCAN (in some cases r²SCAN+rVV10) had the right sign in 12 of 13 cases where it lowers a measured adhesion, and in 6 of 11 where it raises one (3 of 11 before we found values on oxides' faces unsound, and stopped counting them). With the guest kept on the wire's face those were 9 of 13 and 9 of 11. Most of the measurements are loose, and a bare face can be far more reactive than a real one.", "doubts": ["Some of these results are doubtful; see the notes after them."], "with_the_guest_on_the_face_of_the_wire": {"form": "added, 0.5 Å beyond the outermost plane of the face of CoSi", "r²SCAN": {"guest_to_neighbours_A": {"Si": [1.77, 1.81], "Co": [2.04, 2.06]}, "largest_move_of_the_host_A": 0.39, "guest_Bader_charge_e": -2.05, "guest_Hirshfeld_moment_muB": 0.21, "change_in_work_function_eV": 0.07, "segregation_energy_eV": -2.69}, "PBEsol": {"guest_Hirshfeld_moment_muB": 0.0}, "RPBE": {"guest_Hirshfeld_moment_muB": 0.04}, "change_in_work_of_separation_eV_per_guest": {"r²SCAN": 0.36, "PBEsol": 0.45, "RPBE": 0.29}, "at_this_coverage": {"r²SCAN": {"J_m2": 0.08, "percent_of_the_clean_work": 6.3}}, "agreement": "The methods agree on the sign. In r²SCAN, PBEsol and RPBE it raises the work of separation of the interface. They span 0.16 eV, or 36% of the largest.", "on_another_form": "In PBEsol and RPBE the change is that of another of r²SCAN's forms there, which lies lower in those methods."}, "with_the_guest_on_the_face_of_the_other_material": {"form": "added, 1.0 Å beyond the outermost plane of the face of TiN", "r²SCAN": {"guest_to_neighbours_A": {"N": [1.35]}, "largest_move_of_the_host_A": 0.29, "guest_Bader_charge_e": -0.36, "guest_Hirshfeld_moment_muB": 0.0, "change_in_work_function_eV": 0.68, "segregation_energy_eV": -2.15}, "PBEsol": {"guest_Hirshfeld_moment_muB": 0.0}, "RPBE": {"guest_Hirshfeld_moment_muB": 0.0}, "change_in_work_of_separation_eV_per_guest": {"r²SCAN": 0.9, "PBEsol": 1.26, "RPBE": 1.06}, "at_this_coverage": {"r²SCAN": {"J_m2": 0.19, "percent_of_the_clean_work": 15.8}}, "agreement": "The methods agree on the sign. In r²SCAN, PBEsol and RPBE it raises the work of this parting, which isn't the easiest. They span 0.36 eV, or 29% of the largest."}, "notes_on_the_results": {"doubts": ["In r²SCAN and RPBE, on the faces, the cell without the guest is magnetic, which may be an artefact."]}}, "structure": {"about": "The lowest form at the interface, relaxed in r²SCAN, in Å, from the guest outwards. The interface is normal to z.", "cell": [[8.764, 0.0, 0.0], [0.0, 8.764, 0.0], [0.374, -0.217, 22.942]], "atoms": "C 0.00 0.00 0.00; N 0.22 0.16 1.36; Si 0.14 -1.28 -1.41; Co 1.02 1.02 -1.27; Ti -1.32 -1.27 1.13; Ti -1.31 1.67 0.62; Ti 1.70 -1.33 0.71; Ti 1.69 1.67 1.05; Si -1.20 1.03 -2.08; N -2.71 0.22 1.22; N 0.14 -2.72 1.27; Co -2.04 -1.20 -2.19; N 0.16 3.08 1.20; N 3.09 0.18 1.24; Ti 0.16 0.18 3.36; Co 2.34 -1.21 -2.14; Co 0.16 -0.26 -3.41; Si 0.25 3.24 -1.20; Co -3.31 0.97 -1.23; Co 1.04 -3.37 -1.26; N -1.31 -1.28 3.28; Si 3.23 1.07 -1.89; N 1.62 -1.28 3.33; N -1.29 1.64 3.40; N 1.62 1.65 3.29; N -2.75 -2.78 0.99; Si -1.16 -3.34 -1.96; Si 1.04 1.90 -3.44; Co -1.96 3.19 -2.01; Ti 0.16 -2.73 3.27; N -2.66 3.10 1.28; Ti -2.74 0.21 3.30; N 3.09 -2.73 1.22; Si 1.07 -2.54 -3.47; Ti -1.26 -4.20 0.73; Co 2.37 3.20 -2.10; N 3.06 3.09 1.22; Ti 3.07 0.18 3.31; Ti 0.14 3.10 3.31; Ti -4.21 -1.29 1.18; Si -4.26 -1.16 -1.39; Ti 1.64 -4.19 1.14; Ti -4.19 1.67 1.12; Si -1.98 -0.31 -4.27; Co -3.27 -3.25 -1.01; Co -1.12 1.93 -4.29; Si 2.40 -0.30 -4.24; Si 3.25 -3.35 -1.83; Ti -2.74 -2.77 3.25; Co -1.09 -2.47 -4.30; Si -3.34 1.91 -3.39; Ti 3.06 -2.72 3.29; Ti -2.71 3.10 3.28; Co 0.17 4.11 -3.40; Si -4.13 3.20 -1.20; Si -3.36 -2.52 -3.40; Co -4.23 -0.23 -3.42; N -4.21 -1.28 3.27; N -1.29 -4.20 3.30; Ti 3.10 3.11 3.32; N 0.15 0.19 5.51; N 1.62 -4.19 3.27; N -4.20 1.65 3.30; Co 3.29 1.94 -4.28; Si 0.23 -1.14 -5.62; Co 1.09 1.01 -5.57; Ti -1.33 -1.28 5.48; Ti 1.64 -1.27 5.49; Ti 1.61 1.65 5.45; Ti -1.30 1.66 5.54; Co 3.30 -2.46 -4.29; Ti -4.22 -4.25 1.16; N 0.15 -2.73 5.48; Si -1.98 4.06 -4.19; N -2.76 0.20 5.51; N 3.09 0.19 5.46; N 0.15 3.12 5.51; Si 2.42 4.08 -4.20; Si 0.23 3.24 -5.61; Co -3.29 1.03 -5.56; Si -1.14 1.05 -6.43; Co 1.10 -3.39 -5.58; N -2.75 -2.73 5.37; Co -4.20 4.13 -3.33; N -4.20 -4.20 3.27; N 3.09 -2.73 5.47; Co -2.02 -1.19 -6.46; N -2.76 3.11 5.52; Co 2.37 -1.19 -6.47; Ti -4.20 -1.29 5.44; N 3.09 3.12 5.46; Ti -1.33 -4.18 5.51; Ti 1.63 -4.18 5.44; Si -4.16 -1.14 -5.61; Ti -4.21 1.65 5.46; Si 3.24 1.05 -6.42; Co -3.29 -3.39 -5.54; Si -1.15 -3.35 -6.42; Co -2.02 3.19 -6.46; Co 2.37 3.19 -6.46; Ti 0.19 0.19 7.68; Si -4.16 3.25 -5.59; N -1.33 -1.28 7.51; Co 0.19 -0.27 -7.74; N 1.61 -1.29 7.54; N 1.61 1.66 7.52; Si 3.24 -3.34 -6.42; N -1.29 1.66 7.67; Ti -4.20 -4.16 5.44; Si 1.06 1.86 -7.80; Ti 0.15 -2.72 7.63; Ti 3.07 0.21 7.53; Ti -2.78 0.18 7.68; Ti 0.19 3.13 7.61; Si 1.06 -2.52 -7.80; N -4.18 -1.28 7.48; Si -3.33 1.87 -7.79; Ti 3.06 3.12 7.52; N -1.33 -4.16 7.54; N 1.61 -4.16 7.54; Co 0.19 4.09 -7.75; Ti -2.79 3.13 7.71; Ti 3.11 -2.72 7.77; Si -1.95 -0.32 -8.58; Co -4.20 -0.27 -7.74; Si -3.33 -2.52 -7.78; Co -1.09 1.91 -8.66; Si 2.42 -0.33 -8.60; Ti -2.77 -2.71 8.16; Co -1.08 -2.48 -8.63; N 4.50 1.66 7.75; Co 3.29 1.90 -8.67; N -4.19 -4.16 7.48; Co 3.30 -2.48 -8.64; Si -1.95 4.04 -8.60; Co -4.20 4.10 -7.75; Si 2.43 4.04 -8.61; Co -0.93 1.70 9.64; Co 1.11 0.99 -9.95; Si 0.24 -1.16 -9.99; Si -1.61 -0.60 10.04; Si 2.80 -0.51 10.04; Co -3.27 1.00 -9.92; Co -0.70 -2.66 10.13; Si 0.25 3.20 -10.01; Co 1.12 -3.41 -9.92; Co 3.74 1.71 9.77; Si 1.41 1.67 10.57; Co 0.55 -0.44 10.81; Si -4.15 -1.16 -9.96; Si -1.57 3.99 10.02; Si -1.13 1.04 -10.82; Co -3.25 -3.41 -9.91; Co -1.99 -1.18 -10.75; Si 1.47 -2.74 10.61; Co 3.70 -2.65 10.09; Co 2.37 -1.20 -10.80; Si 2.83 3.93 10.03; Si -2.96 1.65 10.73; Si -4.13 3.21 -9.98; Si -1.09 -3.37 -10.75; Si 3.24 1.04 -10.83; Co -1.97 3.15 -10.85; Co 0.60 3.84 10.81; Si -2.91 -2.73 10.81; Co -3.79 -0.49 10.88; Co 2.39 3.14 -10.85; Si 3.26 -3.37 -10.76; Co -3.76 3.87 10.87"}, "notes_on_the_results": {"doubts": ["r²SCAN gives CoSi moments here that are probably that functional's error, and which have moved its values at such interfaces by up to about 30%. So the other methods are the better guide.", "In r²SCAN, at the interface, the cell without the guest is magnetic, which may be an artefact."]}, "run_times": ["relaxations with the learned potential PET-MAD, which propose the guest's sites, 4 runs (128 to 168 atoms): 188 to 441 s each on 16 vCPUs (AMD EPYC, Intel Xeon).", "r²SCAN relaxation, 14 runs (128 to 169 atoms): 131 to 1,941 s each on 8 vCPUs (AMD EPYC, Intel Xeon).", "r²SCAN single point, with a search for lower electronic states, in the DFT code, 2 runs (128 to 168 atoms): 32 to 67 s each on one H200.", "r²SCAN single point, with a search for lower electronic states, in the DFT code, 3 runs (129 to 168 atoms): 506 to 9,244 s each on 16 vCPUs (AMD EPYC, Intel Xeon).", "PBEsol stresses of the perfect crystal, for its lattice, in the DFT code (8 atoms): 11 s on 16 vCPUs (AMD EPYC).", "PBEsol single point, with a search for lower electronic states, in the DFT code (129 atoms): 155 s on 16 vCPUs (AMD EPYC).", "PBEsol single point, with a search for lower electronic states, in the DFT code, 3 runs (128 to 168 atoms): 19 to 31 s each on one H200.", "RPBE stresses of the perfect crystal, for its lattice, in the DFT code (8 atoms): 11 s on 16 vCPUs (AMD EPYC).", "RPBE single point, with a search for lower electronic states, in the DFT code (129 atoms): 164 s on 16 vCPUs (AMD EPYC).", "RPBE single point, with a search for lower electronic states, in the DFT code, 5 runs (128 to 169 atoms): 24 to 46 s each on one H100.", "r²SCAN single point, with a search for lower electronic states, in the DFT code, 6 runs (169 atoms): 689 to 2,035 s each on 32 vCPUs (AMD EPYC, Intel Xeon).", "PBEsol single point, with a search for lower electronic states, in the DFT code, 4 runs (169 atoms): 34 to 63 s each on one H100.", "RPBE single point, with a search for lower electronic states, in the DFT code, 2 runs (168 atoms): 20 to 34 s each on one H200.", "r²SCAN relaxation (168 atoms): 33 s on one H200.", "r²SCAN relaxation, 6 runs (168 to 169 atoms): 36 to 51 s each on one H100.", "r²SCAN single point, with a search for lower electronic states, in the DFT code, 3 runs (169 atoms): 71 to 101 s each on one H100."]}